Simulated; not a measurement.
{"formula": "SrIr2Al2", "space_group": "I4/mmm", "property": "Bader charges", "method": {"name": "r²SCAN, with Bader's analysis of the density", "program": "our DFT code", "known_error": "In our tests on over 100 crystals, our DFT code's and VASP's mean charges of an element differed by 0.01 e in the median, and by about 0.3 e at most, in perchlorates, where our DFT code's match a calculation with all the electrons."}, "notes": ["A Bader charge is not an oxidation state: in a salt it's usually smaller, and in an alloy it also counts how the atoms share the space.", "Our own script averages the atoms' charges, and gives any maximum of the density on a bond between two like atoms of a non-metal or metalloid to those atoms.", "Electrons between the atoms, as in an electride, count as an atom's unless the density has a maximum there.", "The values leave out spin–orbit coupling."], "structure": {"cell": {"a": 4.186, "c": 10.863}, "sites": [["Sr", "2a", 0, 0, 0], ["Ir", "4e", 0, 0, 0.3817], ["Al", "4d", 0, 0.5, 0.25]], "relaxed_in": "r²SCAN", "starting_structure": "a calculated one from the Alexandria database"}, "values": {"mean_charges_e": {"Sr": 1.39, "Ir": -2.63, "Al": 1.93}, "mean_basin_volumes_Å3": {"Sr": 16.9, "Ir": 32.3, "Al": 6.8}}, "ground_state": {"method": "r²SCAN", "program": "our DFT code", "energy_above_hull_meV_per_atom": 82, "magnetic_order": "none"}, "run_times": {"this_property": ["Our DFT code, r²SCAN single point with Bader charges (5 atoms, 864 k-points): 6 s on 4 vCPUs (AMD EPYC)."]}}